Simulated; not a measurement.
{"formula": "Sc2Ni2Si3", "space_group": "Cmcm", "property": "pair of antisites", "of": {"defect": "Ni and Si on each other's sites", "charge": 0}, "method": {"name": "r²SCAN supercell, relaxed in a fixed cell", "program": "dft", "known_error": "It wasn't checked against measurement; in our tests larger cells changed it by up to 0.52 eV, and may change it by more where the two atoms aren't neighbours or leave their sites."}, "notes": ["Two nearby atoms of unlike elements, from among Ni, Sc and Si, were exchanged in a supercell of 56 atoms that repeats every 10.1 Å, and all atoms were relaxed in the fixed cell.", "An element's sites are numbered in the order in which the structure lists them."], "structure": {"cell": {"a": 3.865, "b": 16.506, "c": 6.427}, "sites": [["Sc", "4c", 0, 0.051, 0.25], ["Sc", "4c", 0, 0.8429, 0.25], ["Ni", "8f", 0, 0.3038, 0.553], ["Si", "4c", 0, 0.2238, 0.25], ["Si", "8f", 0, 0.4347, 0.0653]], "relaxed_in": "r²SCAN", "starting_structure": "a calculated one from the Alexandria database"}, "values": {"energy_to_exchange_two_nearby_atoms_eV": 0.58}, "ground_state": {"method": "r²SCAN", "program": "dft", "energy_above_hull_meV_per_atom": 15, "magnetic_order": "none"}, "notes_on_the_results": {"notes": ["The cheapest pair is Ni–Si2 (2.29 Å), whose exchange takes 0.58 eV.", "The mean distance to the atoms that were nearest to each site goes from 2.38 to 2.43 Å with Si on Ni's site (2 Ni and 3 Si, which end at 2.22 to 2.66 Å) and from 2.33 to 2.22 Å with Ni on Si2's site (3 Si).", "A learned potential (PET-OMat) gave DFT its first guess, and found no other low minimum by pushing the atoms around this pair, leaving aside any in which it goes back. Further pairs were relaxed only with that potential, which puts Ni–Si1 (2.35 Å), Ni–Sc2 (2.73 Å), Ni–Sc2 (2.82 Å) and 6 more higher, though it can misrank them."]}, "run_times": {"this_property": ["The learned potential PET-OMat, relaxations of a supercell with an antisite pair (56 atoms, 10 defect positions): 43 s on 16 vCPUs (Intel Xeon).", "r²SCAN relaxation in a fixed cell, 2 runs (56 atoms, 24 k-points): 32 s (4 steps) and 49 s (5 steps) on 16 vCPUs (AMD EPYC).", "r²SCAN single point, 4 runs: from 18 s (14 atoms, 720 k-points) to 5.1 min (56 atoms, 180 k-points) on 16 vCPUs, summing to 8.0 min.", "r²SCAN single point (14 atoms, 96 k-points): 7 s on 4 vCPUs (AMD EPYC).", "Together these used 2.7 vCPU-hours.", "Its runs, timed or not, include those on the perfect crystal."]}}